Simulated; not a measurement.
{"formula": "Bi2Sn2Te5", "space_group": "P-3m1", "property": "band gap under pressure", "method": {"name": "r²SCAN+rVV10, from cells of slightly less and more volume with the shape and atoms relaxed, at 0 K", "program": "dft", "known_error": "In our tests of r²SCAN on nine mostly stiff crystals without moments, the gap's dE/d ln V was on average 1.0 eV from the measured one and its dE/dP 7 meV per GPa, though a soft crystal's error per GPa can be many times that."}, "notes": ["Its molecules, chains or layers are only weakly bound to one another, so the modulus, and any slope per GPa, is rough.", "The remaining notes are on the crystal's structure and ground state.", "Without spin–orbit coupling, the gap in r²SCAN+rVV10 of a compound of Pb, Bi or Po can be far wider than the real one, as it is in PbTe and Bi₂Te₃.", "With spin–orbit coupling a gap in r²SCAN+rVV10 is usually too narrow, so it needn't be nearer the real one than the gap without."], "caution": "Some of these results are doubtful; see the notes after them.", "values": {"gap_slope_with_pressure_meV_per_GPa": -102, "gap_slope_with_log_volume_eV": 3.4, "least_direct_gap_slope_with_log_volume_eV": 3.4, "hydrostatic_bulk_modulus_GPa": 33.2}, "structure": {"cell": {"a": 4.43, "c": 17.761}, "sites": [["Bi", "2c", 0, 0, 0.323], ["Sn", "2d", "1/3", "2/3", 0.1048], ["Te", "1a", 0, 0, 0], ["Te", "2d", "1/3", "2/3", 0.4179], ["Te", "2d", "1/3", "2/3", 0.7923]], "relaxed_in": "r²SCAN+rVV10", "starting_structure": "a calculated one from the Open Quantum Materials Database"}, "ground_state": {"method": "r²SCAN+rVV10", "program": "dft", "energy_above_hull_meV_per_atom": 3, "band_gap_eV": 0.58, "band_gap_with_spin_orbit_eV": 0.0, "magnetic_order": "none"}, "notes_on_the_results": {"notes": ["With 2% less and more volume (steps of 0.02 in ln V), and the shape and atoms relaxed, the pressure changes by +0.73 and −0.60 GPa, which is a bulk modulus of 33.2 GPa. Each 1% of volume changes a by 0.21% and c by 0.58%.", "The r²SCAN+rVV10 gap changes by −70 meV when squeezed and by +66 meV when stretched, so dE/d ln V is 3.40 eV and dE/dP is −102.5 meV per GPa.", "The gap stays direct, so the least direct gap has nearly the same slope.", "Spin–orbit coupling closes the gap in r²SCAN+rVV10, so these values, which leave it out, may be far off."]}, "run_times": {"this_property": ["r²SCAN+rVV10 relaxation in a fixed cell, 5 runs (9 atoms, 225 k-points): from 6 s (1 step) to 17 s (4 steps) on 16 vCPUs (AMD EPYC), summing to 59 s.", "r²SCAN+rVV10 single point with band energies, 3 runs (9 atoms, 98 k-points, bands at 26 k-points): 13 to 15 s each on 4 vCPUs (AMD EPYC), summing to 42 s.", "Together these used 19 vCPU-minutes."]}}